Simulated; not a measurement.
{"formula": "Mg7Ga", "space_group": "I4/mmm", "property": "Bader charges", "method": {"name": "r²SCAN, with Bader's analysis of the density", "program": "our DFT code", "known_error": "In our tests on over 100 crystals, our DFT code's and VASP's mean charges of an element differed by 0.01 e in the median, and by about 0.3 e at most, in perchlorates, where our DFT code's match a calculation with all the electrons."}, "notes": ["Sites are numbered by element in the order of the structure's list, and are given only where an element's atoms differ by 0.05 e or more.", "A Bader charge is not an oxidation state: in a salt it's usually smaller, and in an alloy it also counts how the atoms share the space.", "Our own script averages the atoms' charges, and gives any maximum of the density on a bond between two like atoms of a non-metal or metalloid to those atoms.", "Electrons between the atoms, as in an electride, count as an atom's unless the density has a maximum there."], "values": {"mean_charges_e": {"Mg": 0.51, "Ga": -3.59}, "charges_of_unlike_sites_e": {"Mg1": 0.94, "Mg2": 0.09, "Mg3": 0.62}, "mean_basin_volumes_Å3": {"Mg": 17.0, "Ga": 52.1}}, "structure": {"cell": {"a": 4.387, "c": 17.762}, "sites": [["Mg", "2a", 0, 0, 0], ["Mg", "4e", 0, 0, 0.2479], ["Mg", "8g", 0, 0.5, 0.1192], ["Ga", "2b", 0, 0, 0.5]], "relaxed_in": "r²SCAN", "starting_structure": "a calculated one from the Alexandria database"}, "ground_state": {"method": "r²SCAN", "program": "our DFT code", "energy_above_hull_meV_per_atom": 36, "magnetic_order": "none"}, "run_times": {"this_property": ["Our DFT code, r²SCAN single point with Bader charges (8 atoms, 512 k-points): 23 s on 4 vCPUs (AMD EPYC)."]}}